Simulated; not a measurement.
{"formula": "AgGaS2", "space_group": "I-42d", "property": "point defect", "of": {"defect": "F on S's site"}, "method": {"name": "r²SCAN supercell at one k-point, searched from several starting structures in PBEsol, corrected for its size, and set against HSE06's band edges", "program": "VASP 6.6.1, with our DFT code for the band edges and the permittivity, and pydefect 0.10.1 for the correction", "known_error": "Twenty donors' levels were 0.15 eV from measured ones on average, but the seven deeper than 0.1 eV were 0.4 off and the worst 1.4; formation energies were 0.5 eV off for Schottky and Frenkel pairs, nearly all in halides, and a like calculation of neutral oxygen vacancies was 0.8 eV off."}, "notes": ["Charges from +1 to −1 were calculated, in a supercell of 48 atoms whose images lie 10.5 Å apart. There, at one mean-value k-point, away from Γ, VASP relaxed nine defect structures with PBEsol, and then, with r²SCAN, the best at each charge that the defect held. A relaxation stops, often at its first step in the second functional, once it is predicted to gain under 4 meV more in the first or 8 meV in the second, and that gain is counted. One that runs out of steps may have up to 50 meV left. The size correction (after Kumagai and Oba) uses a static permittivity of 9.0 to 9.1 by axis.", "F₂ is taken as no richer than at 1000 K and 1 bar, and all else is at 0 K.", "Only the nearest neighbours are listed, so longer bonds may be left out.", "The remaining notes are on the crystal's structure and ground state.", "r²SCAN puts Cu's and Ag's filled d levels too high, so such a compound's gap is typically 0.6 to 1.1 eV too narrow, and can close."], "values": {"host_band_gap_eV": 2.25, "stable_charges": [1, -1], "transition_levels": [{"charges": "+1/-1", "above_valence_band_eV": 1.72, "below_conduction_band_eV": 0.53}], "formation_energy_with_fermi_level_at_valence_band_top_eV": {"+1": 0.01, "-1": 3.44}, "formation_energy_with_fermi_level_in_mid_gap_eV": 1.13, "growth_for_these_energies": {"favours_the_defect": "most", "chemical_potentials_from_elements_at_0_K_eV": {"F": -3.68, "S": -0.98}, "in_equilibrium_with": ["elemental Ag", "solid GaF₃ from the Materials Project", "solid GaS from the Materials Project"]}}, "structure": {"cell": {"a": 5.756, "c": 10.391}, "sites": [["Ag", "4a", 0, 0, 0], ["Ga", "4b", 0, 0, 0.5], ["S", "8d", 0.2893, 0.25, 0.125]], "relaxed_in": "r²SCAN", "starting_structure": "a measured one from the Crystallography Open Database"}, "ground_state": {"method": "r²SCAN", "program": "our DFT code", "energy_above_hull_meV_per_atom": 0, "magnetic_order": "none"}, "notes_on_the_results": {"notes": ["Aligned by the mean electrostatic potential, HSE06's valence-band top lies 0.49 eV below r²SCAN's, and its conduction-band bottom 0.22 eV above r²SCAN's, whose gap is 1.55 eV with the supercell's settings. Unless it is said below, a deep level stays put while those edges move, so its depth changes by that edge's shift.", "The level (+1/−1) takes more than one electron at once (negative U), and there the charge 0 lies 0.24 eV higher with its electron self-trapped (and its self-interaction taken out).", "At a charge of +1, it has 2 Ga at 1.98 Å, where S had 2 Ga at 2.29 Å and 2 Ag at 2.56 Å (of which 2 Ag are now 3.66 to 3.72 Å away), and lies 0.7 Å off the site. At a charge of −1, it has 1 Ga at 1.83 Å and 2 Ag at 2.48 to 2.72 Å, where S had 2 Ga at 2.29 Å and 2 Ag at 2.56 Å (of which 1 Ga is now 2.65 Å away), and lies 1.0 Å off the site, and one Ga atom has moved 0.7 Å towards the defect's site.", "The following capture's numbers are only for information, and aren't settled, since one of its two states is never stable. At a charge of 0 the defect can capture a hole from the valence-band top, which frees 1.96 eV. The atoms then move, by 11.8 amu^½ Å in mass-weighted distance, and give 1.01 eV to phonons, so the emission peaks at 0.94 eV. Of that relaxation, 0.09 eV is the correction for the cell's size, mostly for the ions' polarisation beyond it. The motion and its forces are only those within the cell. By the forces that set off that motion, the phonons' mean energy is 20 meV, and so the Huang–Rhys factor is 50. That makes the band 0.34 eV wide at half its height in the cold, and 0.55 eV at 300 K. The two states' parabolas cross 0.22 eV up, which is the classical barrier to capture without light. Any error in HSE06's gap passes into these energies. This capture is at the level (+1/0), 1.96 eV above the valence-band top and 0.29 eV below the conduction-band bottom. That isn't among the levels above, since the state at a charge of 0 misses being stable by 0.24 eV where it comes nearest. In that state the electron traps itself. 36% of its orbital is on one Ga, with 27% in all on three S nearby. The Ga's bond to F, of 1.99 Å, lengthens by 0.49 Å, and its 3 bonds to S, of 2.26 Å, lengthen by between 0.07 and 0.13 Å. The Ga moves 0.22 Å relative to those neighbours.", "With the Fermi level at the valence-band top, the formation energy is 1.96 eV at a charge of 0. By these runs that charge is never stable."]}, "run_times": {"this_property": ["Our DFT code, r²SCAN single point (8 atoms, 75 k-points): 6 s on 4 vCPUs (AMD EPYC).", "Our DFT code, HSE06 single point with band energies (8 atoms, 75 k-points, bands at 1 k-point): 32 s on 16 vCPUs (AMD EPYC).", "Our DFT code, r²SCAN single point with band energies (8 atoms, 5×5×5 k-mesh, bands at 4 k-points): 8 s on 4 vCPUs (AMD EPYC).", "Our DFT code, r²SCAN DFPT Γ-point phonons, permittivity and Born charges with their ground state (8 atoms, 5×5×5 k-mesh, further k-points of its own for the field's response): 34 s on 16 vCPUs (AMD EPYC).", "pydefect, finite-size charge corrections, 11 runs: 2 to 3 s each on 4 vCPUs (AMD EPYC), summing to 28 s.", "Its runs, timed or not, include those on the perfect crystal, and any on an element, but not those behind its hull of competing phases."]}}